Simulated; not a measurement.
{"formula": "ScPd2Cu", "space_group": "P4/mmm", "property": "Bader charges", "method": {"name": "r²SCAN, with Bader's analysis of the density", "program": "our DFT code", "known_error": "In our tests on over 100 crystals, our DFT code's and VASP's mean charges of an element differed by 0.01 e in the median, and by about 0.3 e at most, in perchlorates, where our DFT code's match a calculation with all the electrons."}, "notes": ["A Bader charge is not an oxidation state: in a salt it's usually smaller, and in an alloy it also counts how the atoms share the space.", "Our own script averages the atoms' charges, and gives any maximum of the density on a bond between two like atoms of a non-metal or metalloid to those atoms.", "Electrons between the atoms, as in an electride, count as an atom's unless the density has a maximum there."], "structure": {"cell": {"a": 4.02, "c": 3.7}, "sites": [["Sc", "1a", 0, 0, 0], ["Pd", "2e", 0, 0.5, 0.5], ["Cu", "1c", 0.5, 0.5, 0]], "relaxed_in": "r²SCAN", "starting_structure": "a calculated one from the Alexandria database"}, "values": {"mean_charges_e": {"Sc": 1.64, "Pd": -0.75, "Cu": -0.14}, "mean_basin_volumes_Å3": {"Sc": 9.7, "Pd": 18.3, "Cu": 13.4}}, "ground_state": {"method": "r²SCAN", "program": "our DFT code", "energy_above_hull_meV_per_atom": 4, "magnetic_order": "none"}, "run_times": {"this_property": ["Our DFT code, r²SCAN single point with Bader charges (4 atoms, 3,528 k-points): 21 s on 4 vCPUs (AMD EPYC)."]}}